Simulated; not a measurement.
{"formula": "Cs2Li2PbBr6", "space_group": "C2/m", "property": "refractive index and optical absorption", "method": {"name": "r²SCAN with spin–orbit coupling, by independent particles, with the shift that would give HSE06's gap without the coupling, and without excitons, local fields or phonons", "program": "dft", "known_error": "In our tests it missed 15 measured gaps of compounds of Tl, Pb or Bi by 0.4 eV on average, mostly too low, and eight refractive indices were 4% too high."}, "notes": ["Each transition is smeared by 0.1 eV, which limits how well an onset is placed.", "In our tests on five halides of Tl or Pb, HSE06's gap with the coupling was 0.4 to 1.0 eV narrower than the measured one.", "The remaining notes are on the crystal's structure and ground state.", "Without spin–orbit coupling, the gap in r²SCAN+rVV10 of a halide of Tl or Pb is typically about 10% too narrow.", "With spin–orbit coupling a gap in r²SCAN+rVV10 is usually too narrow, so it needn't be nearer the real one than the gap without."], "structure": {"cell": {"a": 13.736, "b": 7.898, "c": 8.208, "beta": 116.56}, "sites": [["Cs", "4i", 0.2184, 0, 0.6893], ["Li", "4i", 0.4359, 0, 0.2585], ["Pb", "2a", 0, 0, 0], ["Br", "4i", 0.2435, 0, 0.1508], ["Br", "8j", 0.0434, 0.251, 0.2996]], "relaxed_in": "r²SCAN+rVV10", "starting_structure": "a calculated one from the Alexandria database"}, "values": {"refractive_index_at_long_wavelengths": 1.8, "electronic_permittivity": 3.26, "refractive_index_at_589_nm": 1.86, "refractive_index_at_589_nm_by_polarisation": {"at 9° from a": 1.84, "along b": 1.85, "nearly perpendicular to the ab plane": 1.9}, "birefringence_at_long_wavelengths": 0.044, "birefringence_at_589_nm": 0.054, "abbe_number": 18, "onset_of_direct_absorption_at_1_per_μm_eV": 4.08, "onset_above_band_gap_eV": 0.27, "onset_of_direct_absorption_at_10_per_μm_eV": 4.08, "direct_absorption_at_589_nm_per_μm": 0, "efficiency_of_an_ideal_solar_cell_0.5_μm_thick_by_direct_absorption_percent": 0.0}, "ground_state": {"method": "r²SCAN+rVV10", "program": "dft", "energy_above_hull_meV_per_atom": 65, "magnetic_order": "none"}, "notes_on_the_results": {"notes": ["Every transition is moved up by 0.44 eV, which without the coupling would make the least direct gap 4.67 eV, as in HSE06. The coupling narrows r²SCAN's least direct gap by 0.59 eV, to 3.64 eV, which the shift makes 4.08 eV. It narrows r²SCAN's band gap by 0.60 eV, and the same change turns the 4.42 eV in HSE06 into 3.81 eV.", "Up to 11 eV, the mean ε₂, smoothed by 0.1 eV, has peaks of 2.8 at 4.2 eV, 2.8 at 5.4 eV, 2.8 at 6.6 eV and 3.4 at 8.4 eV.", "Without the coupling, by the same functional and shift, absorption would reach 1 per μm at 4.67 eV, which is 0.25 eV above its band gap of 4.42 eV; the index at 589 nm would be 1.83; the Abbe number would be 22.9; a film's efficiency would be 0.0%."]}, "run_times": {"this_property": ["r²SCAN single point, 2 runs (11 atoms): 11 s (3×3×3 k-mesh) and 23 s (120 k-points) on 4 vCPUs (Intel Xeon).", "r²SCAN single point with band energies, 2 runs (11 atoms, 3×3×3 k-mesh): 9 s (bands at 78 k-points) and 9 s (bands at 74 k-points) on 16 vCPUs (Intel Xeon).", "r²SCAN single point with band energies (11 atoms, 3×3×3 k-mesh, bands at 34 k-points): 20 s on 4 vCPUs (Intel Xeon).", "HSE06 single point with band energies (11 atoms, 16 k-points, bands at 6 k-points): 15 s on 16 vCPUs (Intel Xeon).", "r²SCAN+SOC single point with band energies (11 atoms, 3×3×3 k-mesh, with a search for the band edges over many further k-points): 10 s on 16 vCPUs (Intel Xeon).", "r²SCAN+SOC single point with independent-particle optics (11 atoms, 3×3×3 k-mesh, 9×9×9 k-mesh for the optics, 216 bands): 5.2 min on 16 vCPUs (Intel Xeon).", "r²SCAN single point with independent-particle optics (11 atoms, 3×3×3 k-mesh, 9×9×9 k-mesh for the optics, 108 bands): 29 s on 16 vCPUs (Intel Xeon).", "r²SCAN single point with independent-particle optics (11 atoms, 48 k-points, 108 bands, k·p interpolation between the k-points): 70 s on 4 vCPUs (Intel Xeon).", "Together these used 1.9 vCPU-hours."]}}